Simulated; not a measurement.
{"formula": "ZrTi2NiPd3As4", "space_group": "Pm", "property": "plasma frequency and Fermi velocity", "method": {"name": "r²SCAN", "program": "The DFT code and BoltzTraP2 26.3.1", "known_error": "In our tests on 28 metals, its plasma frequencies missed the measured ones by 13% in the median and were mostly too high, most of all in the magnets Fe and FeSn, at 1.7 and 2.6 times the measured."}, "notes": ["BoltzTraP2 interpolated the bands from 819 irreducible k-points. The sums over the Fermi surface are at 300 K, without spin–orbit coupling. The plasma frequency is Drude's, unscreened. All electrons are taken to have one mean free path λ, which isn't calculated. Correlations that make electrons heavier are left out."], "caution": "Some of these results are doubtful; see the notes after them.", "structure": {"cell": {"a": 6.351, "b": 3.83, "c": 7.499, "beta": 90.47}, "sites": [["Zr", "1a", 0, 0, 0], ["Ti", "1b", 0.078, 0.5, 0.3711], ["Ti", "1b", 0.5732, 0.5, 0.5085], ["Ni", "1b", 0.686, 0.5, 0.1339], ["Pd", "1a", 0.3997, 0, 0.2464], ["Pd", "1a", 0.8877, 0, 0.6258], ["Pd", "1b", 0.1706, 0.5, 0.7453], ["As", "1a", 0.3052, 0, 0.5651], ["As", "1a", 0.7904, 0, 0.3088], ["As", "1b", 0.3009, 0.5, 0.0614], ["As", "1b", 0.743, 0.5, 0.8203]], "relaxed_in": "r²SCAN", "starting_structure": "a calculated one from the Open Quantum Materials Database"}, "values": {"plasma_frequency_eV": 0.88, "rms_fermi_velocity_1e5_m_per_s": 1.74, "resistivity_times_mean_free_path_1e-16_ohm_m2": 125, "lowest_plasma_frequency_eV": 0.68, "highest_plasma_frequency_eV": 1.03, "resistivity_times_mean_free_path_along_best_axis_1e-16_ohm_m2": 98.2, "resistivity_times_mean_free_path_along_worst_axis_1e-16_ohm_m2": 212}, "ground_state": {"method": "r²SCAN", "program": "dft", "energy_above_hull_meV_per_atom": 31, "magnetic_order": "none"}, "notes_on_the_results": {"notes": ["The plasma frequency is 1.03 eV at 15° from [101], 0.89 along b and 0.68 at 5° from [10−1], with a root mean square of 0.88. On their own k-mesh, these sums have 0.16 states per eV and atom at the Fermi level.", "The resistivity times λ is 98.2 × 10⁻¹⁶ Ω m² at 17° from [101], 109 along b and 212 at 8° from [10−1], with a harmonic mean of 125.", "In this method it has few carriers, whose number rests on a slight overlap of the bands, so these figures are only rough."]}, "run_times": {"this_property": ["r²SCAN single point with band energies, 5 runs (11 atoms, 240 k-points): from 25 s (bands at 116 k-points) to 44 s (bands at 819 k-points) on 16 vCPUs (AMD EPYC), summing to 3.0 min.", "BoltzTraP2, band interpolation and Boltzmann transport, 3 runs (11 atoms, 4 bands): from 2 s (116 irreducible k-points) to 4 s (819 irreducible k-points) on 4 vCPUs (Intel Xeon), summing to 9 s.", "Together these used 48 vCPU-minutes."]}}